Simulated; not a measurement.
{"formula": "Fe4CoRhSi2", "space_group": "P-4m2", "property": "magnetic ground state among collinear orders", "method": {"name": "r²SCAN", "program": "dft", "known_error": "On metals of V to Ni other than oxides and halides in our tests, it told rightly whether a magnet has a net moment or is an antiferromagnet in 82 of 96, made strong magnets' net moments 14% too large on average, and gave moments to 13 of 22 that have no magnetic order. Its competing phases and elements may have used any of our builds. Put on one zero, their energies agreed within 0.13 meV per atom in nine of ten, but about one magnetic run in fifty ended in another state."}, "notes": ["The moments are spins alone, and a site's is that within a sphere whose radius is about 0.4 of its atom's shortest bond.", "A label such as Fe1 counts that element's sites, in the structure's order.", "The polarisation is averaged over about 0.1 eV.", "Moments that are too large can reverse the polarisation's sign, as they do in iron.", "r²SCAN puts the magnetic metals Cr, Fe and Co too low in energy beside many of their compounds, so one that has been made can seem unstable, most of all where that element is among its competing phases.", "In our tests r²SCAN made most magnetic metals' net moments too large, a few by over half. A weak moment can be several times too large, and even a large one may not be real."], "caution": "Some of these results are doubtful; see the notes after them.", "values": {"magnetic_order": "ferromagnetic", "kind_of_order_is_decided_in_this_method": true, "net_moment_μB_per_formula_unit": 10.34, "magnetisation_T": 1.32, "site_moments_μB": {"Fe1": 1.73, "Fe2": 1.79, "Fe3": 2.91, "Co": 1.31, "Rh": 0.28, "Si": -0.06}, "spin_polarisation_at_fermi_level_percent": 8, "list_of_orders": [{"order": "parallel spins", "energy_meV_per_magnetic_atom": 0}, {"order": "spins opposed in none of the Fe1–Fe3 pairs at 2.41 Å, half of the Fe2–Fe3 pairs at 2.50 Å and none of the Co–Fe1 pairs at 2.83 Å", "energy_meV_per_magnetic_atom": 89}, {"order": "spins opposed in half of the Fe1–Fe3 pairs at 2.41 Å, half of the Fe2–Fe3 pairs at 2.50 Å and none of the Co–Fe1 pairs at 2.83 Å (1.0 μB on Co)", "energy_meV_per_magnetic_atom": 229}, {"order": "spins opposed in all of the Fe1–Fe3 pairs at 2.41 Å, all of the Fe2–Fe3 pairs at 2.50 Å and all of the Co–Fe1 pairs at 2.83 Å", "energy_meV_per_magnetic_atom": 390}]}, "structure": {"cell": {"a": 3.996, "c": 5.708}, "sites": [["Fe", "1a", 0, 0, 0], ["Fe", "1c", 0.5, 0.5, 0.5], ["Fe", "2g", 0, 0.5, 0.2356], ["Co", "1b", 0.5, 0.5, 0], ["Rh", "1d", 0, 0, 0.5], ["Si", "2g", 0, 0.5, 0.7565]], "relaxed_in": "r²SCAN", "starting_structure": "a calculated one from the Open Quantum Materials Database"}, "ground_state": {"method": "r²SCAN", "program": "dft", "energy_above_hull_meV_per_atom": 38}, "notes_on_the_results": {"notes": ["By their coarse meshes of k-points, the list's energies can be several meV off.", "This is the lowest state found from 20 collinear starts. The list's distances and energies, per Fe or Co atom, are from rougher runs with fewer k-points, on the structure relaxed from parallel spins. With the two compared states relaxed and with the full k-points, the best other state lies 76 meV per Fe or Co atom higher. The list leaves out further states, from +236 up.", "It isn't a half-metal: the minority spin has a gap of 0.22 eV, but the Fermi level lies 0.27 eV below it."]}}